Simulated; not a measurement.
{"fragment": "Si3H8", "formula": "Si3H8", "face": "Mo₃Si(110)", "about": "Part of a network of reactions for the thermal atomic layer deposition of Mo3Si on itself. The slab was cut from the crystal at rev-vdW-DF2's lattice (a = 4.891 Å), and is 6.7 Å thick, with its lowest 44% of atoms held and Si outermost. In rev-vdW-DF2 it had the lowest surface energy of 15 endings of 5 low-index faces that aren't polar, each in its smallest cell, at chemical potentials midway between those of the film's equilibria with its two neighbouring solids. In rev-vdW-DF2's tests of this slab with Cl, CO and an adatom, a finer k-mesh than the energies' moved an energy of adsorption by up to 0.008 eV (0.5%), a wider cell (where the site was the same) by 0.005 eV (0.3%), and more held layers by 0.05 eV (3.1%), where the percentages are of those energies' mean size.", "method": "Plane-wave PAW DFT. rev-vdW-DF2 made the structures and vibrations, from starts that learned potentials proposed, and r²SCAN+rVV10, optB88-vdW and RPBE are single points on those structures. optB88-vdW is close kin to rev-vdW-DF2, so their agreement shows little, and RPBE has no dispersion, so it binds large fragments too weakly. A star marks what is adsorbed. Each fragment is alone in its cell on a clean face, where a film that grows is crowded and rough. Energies are electronic, with no zero-point energy unless they say so. The slab is Mo48Si24, with its lowest 32 atoms held, in a cell of 1.35 nm² by 25 Å, with a dipole correction. Its k-mesh is 2×2 shifted for structures and 3×3 shifted for energies, which are extrapolated from a Gaussian smearing of 0.2 eV. Each energy had a search for lower electronic states. rev-vdW-DF2's also tested for a magnet, and the other methods have spin only where it found one. Free molecules and solids were relaxed in rev-vdW-DF2 too, in cells and meshes of their own, and each method has one cutoff for them and the slab. Atoms count as bonded within 1.22 times the sum of their covalent radii plus 0.1 Å, and hollows of different stacking aren't told apart. Wavenumbers are with the slab held still, so by the reduced mass the stretch of a bond to one of its atoms is too low, by up to about half where that atom is much the lighter.", "search": "The learned potential PET-MAD relaxed 48 starts, which were made by bringing the free molecule down onto the face, and as that could put its centre on the slab, 48 more that were docked. It then tried 32 changes to the lowest. Another learned potential relaxed 96 more starts. DFT relaxed 4 of the proposed structures.", "known_errors": ["Against 9 binding energies of H, O and small molecules on Ru, Rh and Ir, derived from measurements, the mean absolute error was 0.33 eV (29% of the mean size) in rev-vdW-DF2, 0.49 (43%) in r²SCAN+rVV10, 0.33 (29%) in optB88-vdW and 0.29 (25%) in RPBE. In rev-vdW-DF2, all of them were too strong. RPBE's error is mostly that of NH₃ and two alkanes, which it binds too weakly or not at all. In rev-vdW-DF2, 7 differences between them of over 0.2 eV (0.61 on average) were 25% off, and 100% had the right sign. So rev-vdW-DF2 missed our pass mark (0.2 eV and 25%, with differences under 50% off and 85% right in sign). Trends between faces are barely tested. No measured case had a halogen, a precursor or a large ligand, or was on Mo or a compound.", "A random 75 early fragments were searched again, about three times as hard and from another seed. In rev-vdW-DF2 that found a state over 0.1 eV lower (3% of a mean formation energy) in 6 of them, by at most 0.8 eV. The larger ones among them had had about 50 to 65 starts on PET-MAD, where later ones have 112."], "first_starts_that_became_something_else_on_PET-MAD": {"SiH3SiH2* + SiH3*": 4, "SiH3SiHSiH3* + H*": 3, "SiH3SiH2* + SiH2* + H*": 1, "SiH3SiH2SiH2* + H*": 1}, "adsorption_energy_eV": {"reaction": "Si3H8(g) → Si3H8*", "rev-vdW-DF2": -2.16, "r²SCAN+rVV10": -2.26, "optB88-vdW": -1.95, "RPBE": -0.95, "range": "1.31 eV, 72% of their mean size (0.31 eV without RPBE)", "signs": "agree"}, "formation_energy_eV": {"reaction": "3 SiH4(g) → Si3H8* + 2 H2(g)", "rev-vdW-DF2": -2.0, "r²SCAN+rVV10": -2.07, "optB88-vdW": -1.76, "RPBE": -0.75, "range": "1.32 eV, 80% of their mean size (0.31 eV without RPBE)", "signs": "agree"}, "desorption": {"about": "Whole, by detailed balance with an ideal gas, assuming that every collision sticks with no barrier, on 15 sites a nm². It may react sooner. The adsorbate's atoms vibrate harmonically on a rigid slab, with imaginary modes and those under 50 cm⁻¹ raised to that, which understates the entropy of what is loosely bound.", "°C": [200, 300, 400], "rev-vdW-DF2_zero_point_change_on_adsorbing_eV": -0.0, "free_energy_of_adsorption_at_10_Pa_eV": {"rev-vdW-DF2": [-0.71, -0.41, -0.1], "r²SCAN+rVV10": [-0.81, -0.5, -0.2], "optB88-vdW": [-0.5, -0.2, 0.11], "RPBE": [0.5, 0.8, 1.11]}, "log10_rate_constant_per_s": {"rev-vdW-DF2": [-3.7, 0.3, 3.1], "r²SCAN+rVV10": [-4.7, -0.6, 2.3], "optB88-vdW": [-1.4, 2.2, 4.7], "RPBE": [9.2, 11.0, 12.2], "range": [13.9, 11.6, 9.9], "range_without_RPBE": [3.3, 2.8, 2.4]}}, "in_rev-vdW-DF2": {"bonded": "Si to 1 Mo; H to 1 Mo (×3); Si to 2 Mo and 2 Si", "bonds_to_the_slab_Å": {"Si1–Mo(s)": [2.75], "H2–Mo(s)": [1.8], "Si8–Mo(s)": [2.65, 2.67], "Si8–Si(s)": [2.75, 2.78], "H10–Mo(s)": [1.83], "H11–Mo(s)": [1.82]}, "own_bonds_Å": {"Si1–H2": 1.68, "Si1–H3": 1.5, "Si1–H4": 1.51, "Si1–Si5": 2.36, "Si5–H6": 1.5, "Si5–H7": 1.5, "Si5–Si8": 2.38, "Si8–H9": 1.51, "Si8–H10": 1.71, "Si8–H11": 1.72}, "bader_charge_e": -0.48, "bader_charges_e": {"Si1": 1.69, "Si5": 1.28, "Si8": 1.28}, "work_function_eV": {"clean": 4.7, "with_it": 4.69}, "d_band_centre_of_the_bonded_atoms_when_clean_eV": -0.28, "largest_move_of_a_slab_atom_Å": 0.17, "wavenumbers_cm-1": "70 76 85 142 172 204 251 352 382 418 435 486 519 550 603 615 640 671 706 723 884 890 1057 1086 1131 1461 1515 1606 2005 2035 2089 2101 2120", "poses_and_their_eV_above_it_on_the_structures_mesh": [["Si to 1 Mo; H to 1 Mo (×3); Si to 2 Mo and 2 Si", 0.0], ["Si to 1 Mo and 1 Si; H to 1 Si; Si to 2 Mo and 2 Si; H to 1 Mo", 0.28], ["Si to 1 Mo; H to 1 Mo (×3); Si to 1 Mo and 1 Si (×2)", 0.35], ["Si to 2 Mo and 2 Si; H to 1 Mo (×2)", 0.44]], "structure_Å": "Si1 0.00 0.00 2.17; H2 0.58 1.30 1.28; H3 -0.68 0.93 3.13; H4 -0.96 -1.14 1.93; Si5 1.97 -0.84 3.15; H6 2.26 -0.22 4.50; H7 1.86 -2.32 3.35; Si8 3.82 -0.45 1.71; H9 5.01 -0.14 2.59; H10 3.33 1.15 1.35; H11 4.39 -2.04 1.39; Mo(s) 0.29 0.82 -0.43; Mo(s) 4.26 -1.95 -0.43; Mo(s) 3.48 1.05 -0.47; Si(s) 1.83 -1.15 -0.05; Si(s) 5.89 0.18 -0.04"}, "run_times": ["a search for a fragment's poses with the learned potential PET-MAD (83 atoms): 602 s on 16 vCPUs (AMD EPYC).", "relaxations with a learned potential, and not DFT (83 atoms): 19 s on one shared H100.", "rev-vdW-DF2 relaxation of a slab, 5 runs (72 to 83 atoms): 31 to 243 s each on 16 vCPUs (AMD EPYC, Intel Xeon).", "rev-vdW-DF2 single point on a slab, with a search for lower electronic states, 3 runs (72 to 83 atoms): 15 to 330 s each on 16 vCPUs (AMD EPYC).", "r²SCAN+rVV10 single point on a slab, with a search for lower electronic states, 2 runs (72 to 83 atoms): 108 to 199 s each on 16 vCPUs (AMD EPYC).", "optB88-vdW single point on a slab, with a search for lower electronic states, 2 runs (72 to 83 atoms): 43 to 62 s each on 16 vCPUs (AMD EPYC).", "RPBE single point on a slab, with a search for lower electronic states, 2 runs (72 to 83 atoms): 35 to 75 s each on 16 vCPUs (AMD EPYC).", "rev-vdW-DF2 force constants of an adsorbate by finite differences in the DFT code, 2 runs (83 atoms): 378 to 539 s each on 16 vCPUs (AMD EPYC)."]}